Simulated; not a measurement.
{"formula": "Ag3CuCl4", "space_group": "I-42m", "property": "effective masses", "method": {"name": "r²SCAN+rVV10 without spin–orbit coupling or phonons, as the bare bands' conductivity masses, averaged over each edge's carriers at 300 K", "program": "The DFT code and BoltzTraP2 26.3.1"}, "notes": ["A carrier's mass is the harmonic mean over directions.", "The distance to the next band is the least at one k-point, among the states within 0.1 eV of the edge.", "Coordinates of k are in the reciprocal axes of the conventional cell.", "The remaining notes are on the crystal's structure and ground state.", "r²SCAN binds monovalent Cu in halides too weakly against divalent Cu and the metal, by 0.3 to 0.5 eV for each Cu atom in our tests against measurement. So it makes the real CuCl, CuBr and CuI unstable, and halides with less Cu too stable.", "r²SCAN+rVV10 puts Cu's and Ag's filled d levels too high, so such a compound's gap is typically 1 to 2 eV too narrow, and can close."], "caution": "Some of these results are doubtful; see the notes after them.", "structure": {"cell": {"a": 6.698, "c": 7.388}, "sites": [["Ag", "2a", 0, 0, 0], ["Ag", "4d", 0, 0.5, 0.25], ["Cu", "2b", 0, 0, 0.5], ["Cl", "8i", 0.2326, 0.2326, 0.3921]], "relaxed_in": "r²SCAN+rVV10", "starting_structure": "a calculated one from the Alexandria database"}, "values": {"electron_mass_mₑ": 0.29, "electron_masses_by_direction_mₑ": {"in the ab plane": 0.27, "along c": 0.33}, "electron_density_of_states_mass_mₑ": 0.29, "effective_density_of_conduction_states_at_300_K_per_cm3": 3.8e+18, "conduction_bottom_at": "Γ", "distance_to_the_next_conduction_band_eV": 1.46, "hole_mass_mₑ": 6.6, "hole_masses_by_direction_mₑ": {"in the ab plane": 5.4, "along c": 13}, "hole_density_of_states_mass_mₑ": 7.1, "effective_density_of_valence_states_at_300_K_per_cm3": 4.8e+20, "valence_top_at": "zone-boundary point k = (0, 0, 1)", "distance_to_the_next_valence_band_eV": 0.51}, "ground_state": {"method": "r²SCAN+rVV10", "program": "dft", "energy_above_hull_meV_per_atom": 64, "magnetic_order": "none"}, "notes_on_the_results": {"notes": ["The gap of these bands, 0.60 eV, is well under HSE06's with spin–orbit coupling, 1.92, so a light band's mass is probably too light.", "The remaining notes are on the crystal's structure and ground state.", "The crystal's relaxation moved far from the starting structure.", "Another structure of this formula, one from Alexandria in space group Pmn2_1, lies 5 meV per atom below the crystal."], "on_the_method": {"known_error": "We have no test on bands as narrow as its holes', whose masses depend strongly on the functional, and whose real carriers often hop as small polarons."}}, "run_times": {"this_property": ["r²SCAN+rVV10 single point with band energies, 3 runs (8 atoms, 5×5×5 k-mesh): from 10 s (bands at 40 k-points) to 20 s (bands at 45 k-points) on 4 vCPUs (Intel Xeon), summing to 49 s.", "r²SCAN+rVV10 single point with band energies, 3 runs (8 atoms, 5×5×5 k-mesh): from 18 s (bands at 233 k-points) to 29 s (bands at 320 k-points) on 16 vCPUs (Intel Xeon), summing to 65 s.", "BoltzTraP2, band interpolation and Boltzmann transport (8 atoms, 2 bands, 317 irreducible k-points): 10 s on 4 vCPUs (AMD EPYC).", "Together these used 21 vCPU-minutes."]}}